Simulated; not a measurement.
{"formula": "HgBeSe2", "space_group": "I-42d", "property": "point defect", "of": {"defect": "Li on Hg's site"}, "method": {"name": "HSE06 supercell at one k-point, with the atoms held where r²SCAN left them after a search in PBEsol, and corrected for its size", "program": "VASP 6.6.1, with our DFT code for the band gap and the permittivities, and pydefect 0.10.1 for the correction"}, "notes": ["Charges from +1 to −1 were calculated, in a supercell of 48 atoms whose images lie 10.6 Å apart. There, at one mean-value k-point, away from Γ, VASP relaxed nine defect structures with PBEsol, and then, with r²SCAN, the best at each charge that the defect held. A relaxation stops, often at its first step in the second functional, once it is predicted to gain under 4 meV more in the first or 8 meV in the second, and that gain is counted. One that runs out of steps may have up to 50 meV left. The size correction (after Kumagai and Oba) uses a static permittivity of 14.3 to 17.9 by axis.", "This Li has no valence electron left to give once the defect's charge is −1, so at +1 the further holes are on the host's atoms. Only the nearest neighbours are listed, so longer bonds may be left out.", "The remaining notes are on the crystal's structure and ground state.", "The gap in r²SCAN is typically 20 to 30% too narrow, by our tests."], "caution": "Some of these results are doubtful; see the notes after them.", "structure": {"cell": {"a": 5.743, "c": 10.849}, "sites": [["Hg", "4a", 0, 0, 0], ["Be", "4b", 0, 0, 0.5], ["Se", "8d", 0.3128, 0.25, 0.125]], "relaxed_in": "r²SCAN", "starting_structure": "a calculated one from the Alexandria database"}, "values": {"host_band_gap_eV": 1.86, "stable_charges": null, "transition_levels": [{"charges": "+1/-1", "above_valence_band_eV": null, "below_conduction_band_eV": null}]}, "ground_state": {"method": "r²SCAN", "program": "our DFT code", "energy_above_hull_meV_per_atom": 30, "magnetic_order": "none"}, "notes_on_the_results": {"notes": ["VASP then ran HSE06 on two of the defect's structures and on the perfect cell, with the atoms held. Those are the states that were stable in r²SCAN or might become so, and the hybrid hasn't tested any other charge. The valence-band top is the perfect cell's highest level, moved by r²SCAN's step from its k-point to the true top, and the gap of 1.9 eV is HSE06's by our DFT code. These values leave out spin–orbit coupling, which narrows the ground state's gap by 0.08 eV.", "The study in r²SCAN has these doubts. At a charge of +1, but for the move of the valence-band top to HSE06's, holes are bound hardly more deeply than in the perfect crystal, if at all, and may lie on the host. So that charge isn't counted. Whether a charge more positive than −1 is stable isn't known, since that turns on an energy that this method can't give. The hybrid ran only on its structures, so a level beside a charge of +1 isn't settled here either.", "As the Fermi level rises through the gap, the defect's charge seems to go from +1 to −1. (+1/−1) isn't settled, and came out 0.23 eV above the valence-band top and 1.63 eV below the conduction-band bottom. It takes more than one electron at once (negative U), and there the charge 0 lies 0.19 eV higher by a hydrogen-like estimate.", "Counting from the valence-band top, the study from r²SCAN's energies, in the same gap, has (+1/−1) at 0.13 eV. Not all of that study's levels are settled.", "At a charge of −1, it has 4 Se at 2.56 Å, where Hg had 4 Se at 2.67 Å. At a charge of +1, it has 4 Se at 2.51 to 2.58 Å, where Hg had 4 Se at 2.67 Å, and two Se have formed a bond of 2.44 Å."], "on_the_method": {"known_error": "Only two deep acceptors' levels were checked, which were 0.06 and 0.13 eV deeper than measured."}}, "run_times": {"this_property": ["Our DFT code, r²SCAN single point (8 atoms, 75 k-points): 6 s on 4 vCPUs (AMD EPYC).", "Our DFT code, HSE06 single point with band energies (8 atoms, 75 k-points, bands at 1 k-point): 32 s on 16 vCPUs (AMD EPYC).", "Our DFT code, r²SCAN single point with band energies (8 atoms, 5×5×5 k-mesh, bands at 4 k-points): 8 s on 4 vCPUs (AMD EPYC).", "Our DFT code, r²SCAN DFPT Γ-point phonons, permittivity and Born charges with their ground state (8 atoms, 147 k-points, further k-points of its own for the field's response): 46 s on 16 vCPUs (AMD EPYC).", "pydefect, finite-size charge corrections, 10 runs: 2 to 5 s each on 4 vCPUs, summing to 26 s.", "Its runs, timed or not, include those on the perfect crystal, and the semilocal search for the defect's structures."]}}